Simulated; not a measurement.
{"formula": "Tl2ZnGeS4", "space_group": "I-42m", "property": "refractive index and optical absorption", "method": {"name": "r²SCAN+rVV10 by independent particles, moved to HSE06's gap, without excitons, local fields, phonons or spin–orbit coupling", "program": "dft", "known_error": "In our tests on 54 crystals with direct gaps over 1.2 eV, it missed the refractive index measured below the gap by 3% on average, while Abbe numbers were about a quarter too high, and absorption near the edge was often only half the measured."}, "notes": ["If p, d or f levels of Tl form a band edge, spin–orbit coupling mixes them, which can brighten a weak or forbidden transition, though not one that parity forbids, and can shrink the spread between polarisations.", "The onsets share the error of HSE06's gap. In our tests on 56 compounds of Tl, Pb or Bi, HSE06 without spin–orbit coupling missed the measured gap by 0.5 eV on average, and was usually too wide.", "Coordinates of k are in the reciprocal axes of the conventional cell.", "The remaining notes are on the crystal's structure and ground state.", "Without spin–orbit coupling, a narrow gap in r²SCAN+rVV10 of a compound of Sb, Te, Hg or Tl can be too wide as well as too narrow.", "With spin–orbit coupling a gap in r²SCAN+rVV10 is usually too narrow, so it needn't be nearer the real one than the gap without."], "caution": "Some of these results are doubtful; see the notes after them.", "values": {"refractive_index_at_long_wavelengths": 2.73, "electronic_permittivity": 7.43, "refractive_index_at_589_nm": 3.02, "refractive_index_at_589_nm_by_polarisation": {"across c": 2.92, "along c": 3.2}, "birefringence_at_long_wavelengths": 0.229, "birefringence_at_589_nm": 0.282, "abbe_number": null, "onset_of_direct_absorption_at_1_per_μm_eV": 2.45, "onset_above_band_gap_eV": 1.21, "onset_of_direct_absorption_at_10_per_μm_eV": 2.77, "direct_absorption_at_589_nm_per_μm": 0.12, "efficiency_of_an_ideal_solar_cell_0.5_μm_thick_by_direct_absorption_percent": 7.5}, "structure": {"cell": {"a": 7.745, "c": 6.217}, "sites": [["Tl", "4c", 0, 0.5, 0], ["Zn", "2a", 0, 0, 0], ["Ge", "2b", 0, 0, 0.5], ["S", "8i", 0.1556, 0.1556, 0.2669]], "relaxed_in": "r²SCAN+rVV10", "starting_structure": "a guess, made by putting other elements into a structure that a learned potential had relaxed, and scaling its cell"}, "ground_state": {"method": "r²SCAN+rVV10", "program": "dft", "energy_above_hull_meV_per_atom": 21, "magnetic_order": "none"}, "notes_on_the_results": {"notes": ["Every transition is moved up by 0.27 eV, which makes the least direct gap 1.24 eV, as in HSE06. That is also its band gap.", "The transition across r²SCAN+rVV10's least direct gap, at the zone-boundary point k = (1, 0, 0), is forbidden or nearly so: its Kane energy 2|p|²/m is under 0.01 eV. The first transition at that point whose mean Kane energy is 1 eV or more lies 1.34 eV higher.", "Direct absorption that is under 1 per μm, but can still matter in a thick piece, begins at the least direct gap of 1.24 eV.", "Some polarisation reaches 1 per μm at 2.38 eV, and at 2.48 eV all of them do, a spread of 0.11 eV. By axis, it is first reached at 2.38 eV across c and 2.48 eV along c.", "Up to 8 eV, the mean ε₂, smoothed by 0.1 eV, has peaks of 11 at 4.5 eV and 11 at 5.5 eV.", "Light of 589 nm lies above the direct gap, so the index there is the real part of a complex one, which we haven't tested and which can change fast with the wavelength. The mean index rises by 0.3746 from 656 to 486 nm, for an Abbe number of 5.4, which doesn't count, since the crystal absorbs at or near those wavelengths.", "Sunlight (AM1.5G) offers 37.9 mA/cm² above the band gap of 1.24 eV, of which a film 500 nm thick on a mirror, with no reflection at its front, absorbs 9.0. With only the radiative loss of a perfect absorber with that gap, a film's efficiency would be 7.5%.", "Spin–orbit coupling, which is left out, narrows the least direct gap by 0.21 eV, and may move the onsets by as much. The absorption at 589 nm could then be much stronger."]}, "run_times": {"this_property": ["HSE06 single point with band energies (8 atoms, 5×5×5 k-mesh, bands at 4 k-points): 27 s on 16 vCPUs (Intel Xeon).", "r²SCAN+rVV10 single point with independent-particle optics (8 atoms, 192 k-points, 48-point k-mesh for the optics, 74 bands, k·p interpolation between the k-points): 45 s on 4 vCPUs (Intel Xeon).", "r²SCAN+rVV10 single point with independent-particle optics (8 atoms, 192 k-points, 1 k-point for the optics, 13 empty bands): 15 s on 4 vCPUs (AMD EPYC).", "Together these used 11 vCPU-minutes."]}}